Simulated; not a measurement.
{"formula": "Ta2Ni7", "space_group": "C2/m", "property": "electric field gradients and quadrupole couplings", "method": {"name": "r²SCAN", "program": "our DFT code", "known_error": "In our tests on 74 crystals, 83 quadrupole couplings of various elements lay typically 10% from the measured ones, and within 25% four times in five, though small ones can be far off."}, "notes": ["The gradients are for atoms at rest. Vzz is the tensor's principal value of largest size. A coupling is the size of eQVzz/h, for the isotope's tabulated quadrupole moment Q (Stone, IAEA, INDC(NDS)-0833, 2021). A site's number counts its element's sites in the structure's order.", "Spin–orbit coupling is left out, which can move the gradients at and beside Ta. In our tests it moved some heavy elements' by next to nothing, and Bi's in Bi₂Se₃ by over half."], "caution": "Some of these results are doubtful; see the notes after them.", "structure": {"cell": {"a": 4.526, "b": 7.997, "c": 6.148, "beta": 107.28}, "sites": [["Ta", "4i", 0.3879, 0, 0.7351], ["Ni", "2a", 0, 0, 0], ["Ni", "4e", 0.25, 0.25, 0], ["Ni", "8j", 0.1424, 0.1596, 0.3489]], "relaxed_in": "r²SCAN", "starting_structure": "a calculated one, made by putting other elements into a structure from the Materials Project or the Crystallography Open Database and relaxing it with the learned potential PET-OMat"}, "values": {"sites": {"Ta": {"Vzz_1e21_V_per_m2": -5.79, "asymmetry": 0.95, "isotope": "181Ta", "quadrupole_coupling_size_MHz": 444, "highest_NQR_line_MHz": 85.9}, "Ni1": {"Vzz_1e21_V_per_m2": -2.4, "asymmetry": 0.01, "Vzz_axis": "along b", "isotope": "61Ni", "quadrupole_coupling_size_MHz": 9.42, "highest_NQR_line_MHz": 4.71}, "Ni2": {"Vzz_1e21_V_per_m2": -2.5, "asymmetry": 0.84, "Vzz_axis": "at 36° to its shortest bond (to Ni)", "isotope": "61Ni", "quadrupole_coupling_size_MHz": 9.79, "highest_NQR_line_MHz": 5.44}, "Ni3": {"Vzz_1e21_V_per_m2": -2.07, "asymmetry": 0.75, "Vzz_axis": "at 21° to its shortest bond (to Ni)", "isotope": "61Ni", "quadrupole_coupling_size_MHz": 8.12, "highest_NQR_line_MHz": 4.43}}}, "ground_state": {"method": "r²SCAN", "program": "our DFT code", "energy_above_hull_meV_per_atom": 17, "magnetic_order": "none"}, "notes_on_the_results": {"notes": ["By Löwdin's projections, Ni1's d orbitals hold 8.81 electrons, and dxy + dx²−y² − (dxz + dyz)/2 − dz² is 0.00, with z along the axis of Vzz; Ni2's d orbitals hold 8.82 electrons, and dxy + dx²−y² − (dxz + dyz)/2 − dz² is +0.01, with z along the axis of Vzz; Ni3's d orbitals hold 8.82 electrons, and dxy + dx²−y² − (dxz + dyz)/2 − dz² is −0.01, with z along the axis of Vzz. These counts move charge from anions to cations, so they compare only between sites with like neighbours, and to about 0.03 electron. A positive imbalance makes Vzz more positive, but uneven p orbitals, which aren't counted, often outweigh it.", "The gradient at Ni1, Ni2 and Ni3 is less sure than the known error says. In our repeats of gradients over 0.3 × 10²¹ V/m² that passed our other checks, our DFT code's and VASP's sizes differed by over a quarter at 17 of 48 sites of Ni and 12 of 44 of Ir, against 4% of all others.", "At Ta, a coarser mesh of k-points may change the gradient by up to a quarter, or by 0.04 × 10²¹ V/m² where it is small.", "Where the asymmetry is near 1, Vzz's sign and axis say little."]}, "run_times": {"this_property": ["Our DFT code, r²SCAN single point with electric field gradients, 2 runs (9 atoms): 27 s (1,728 k-points) and 57 s (4,212 k-points) on 16 vCPUs (AMD EPYC).", "Our DFT code, r²SCAN single point (9 atoms, 968 k-points): 27 s on 16 vCPUs (AMD EPYC).", "Together these used 30 vCPU-minutes."]}}